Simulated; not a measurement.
{"fragment": "Ir(CH3C(O)CC(CH3)O)(cod)", "formula": "IrC13H18O2", "abbreviations": {"cod": "1,5-cyclooctadiene, C8H12"}, "face": "Ir(111)", "about": "Part of a network of reactions for the thermal atomic layer deposition of Ir on itself. The slab was cut from the crystal at rev-vdW-DF2's lattice (a = 3.859 Å), and is 11.1 Å thick, with its lowest 67% of atoms held. In rev-vdW-DF2's tests of this slab with Cl, CO and an adatom, a finer k-mesh than the energies' moved an energy of adsorption by up to 0.02 eV (1.0%), a wider cell (where the site was the same) by 0.05 eV (2.3%), and more held layers by 0.06 eV (2.9%), where the percentages are of those energies' mean size.", "method": "Plane-wave PAW DFT. rev-vdW-DF2 made the structures and vibrations, from starts that learned potentials proposed, and r²SCAN+rVV10, optB88-vdW and RPBE are single points on those structures. optB88-vdW is close kin to rev-vdW-DF2, so their agreement shows little, and RPBE has no dispersion, so it binds large fragments too weakly. A star marks what is adsorbed. Each fragment is alone in its cell on a clean face, where a film that grows is crowded and rough. Energies are electronic, with no zero-point energy unless they say so. The slab is Ir150, with its lowest 100 atoms held, in a cell of 1.61 nm² by 30 Å, with a dipole correction. Its k-mesh is 2×2 shifted for structures and 3×3 shifted for energies, which are extrapolated from a Gaussian smearing of 0.2 eV. Each energy had a search for lower electronic states. rev-vdW-DF2's also tested for a magnet, and the other methods have spin only where it found one. Free molecules and solids were relaxed in rev-vdW-DF2 too, in cells and meshes of their own, and each method has one cutoff for them and the slab. Atoms count as bonded within 1.22 times the sum of their covalent radii plus 0.1 Å, and hollows of different stacking aren't told apart. Wavenumbers are with the slab held still, so by the reduced mass the stretch of a bond to one of its atoms is too low, by up to about half where that atom is much the lighter.", "search": "The learned potential PET-MAD relaxed 112 starts, which were made by docking it at random sites. It then tried 96 changes to the lowest. Another learned potential relaxed 144 more starts. DFT relaxed 4 of the proposed structures.", "known_errors": ["Against 9 binding energies of H, O and small molecules on Ru, Rh and Ir, derived from measurements, the mean absolute error was 0.33 eV (29% of the mean size) in rev-vdW-DF2, 0.49 (43%) in r²SCAN+rVV10, 0.33 (29%) in optB88-vdW and 0.29 (25%) in RPBE. In rev-vdW-DF2, all of them were too strong. RPBE's error is mostly that of NH₃ and two alkanes, which it binds too weakly or not at all. In rev-vdW-DF2, 7 differences between them of over 0.2 eV (0.61 on average) were 25% off, and 100% had the right sign. So rev-vdW-DF2 missed our pass mark (0.2 eV and 25%, with differences under 50% off and 85% right in sign). Trends between faces are barely tested. No measured case had a halogen, a precursor or a large ligand, or was on Mo or a compound.", "In all 26 whole reactions that were checked against tabulated enthalpies (of metal halides, carbonyls and RuO₄), all four methods put the way from the gaseous precursor to the film too far uphill, by a mean 1.6 to 1.9 eV a molecule (47% to 57% of the mean size). Their spread doesn't show this error, and how it's shared among the steps is unknown.", "A random 75 early fragments were searched again, about three times as hard and from another seed. In rev-vdW-DF2 that found a state over 0.1 eV lower (3% of a mean formation energy) in 6 of them, by at most 0.8 eV. The larger ones among them had had about 50 to 65 starts on PET-MAD, where later ones have 112."], "first_starts_that_became_something_else_on_PET-MAD": {"IrH(cyclo[CCH2CH2CHCHCH2CH2CH])(CH3C(O)CC(CH3)O)*": 3, "Ir(cyclo[CCH2CH2CHCHCH2CH2CH])(CH3C(O)CC(CH3)O)* + H*": 2, "Ir([CH]1[CH2][CH2][CH]2[CH][CH2][CH2][CH]12)(CH3C(O)CC(CH3)O)*": 2, "Ir(cyclo[CH2CH2CHCHCH2CHCHCH])(CH3C(O)CC(CH3)O)* + H*": 1, "others": 1}, "formation_energy_eV": {"reaction": "Ir(solid) + 13 CH4(g) + 2 H2O(g) → Ir(CH3C(O)CC(CH3)O)(cod)* + 19 H2(g)", "rev-vdW-DF2": 11.04, "r²SCAN+rVV10": 12.17, "optB88-vdW": 10.85, "RPBE": 16.17, "range": "5.32 eV, 42% of their mean size (1.32 eV without RPBE)", "signs": "agree"}, "in_rev-vdW-DF2": {"bonded": "Ir to 3 Ir; O to 1 Ir; C to 2 Ir; C to 1 Ir", "bonds_to_the_slab_Å": {"Ir1–Ir(s)": [2.62, 2.65, 2.71], "O7–Ir(s)": [2.09], "C8–Ir(s)": [2.1, 2.12], "C9–Ir(s)": [2.39]}, "own_bonds_Å": {"C2–C6": 1.5, "C6–O7": 1.28, "C6–C8": 1.45, "C8–C9": 1.5, "C9–C10": 1.52, "Ir1–O14": 2.14, "C9–O14": 1.31, "Ir1–C15": 2.19, "Ir1–C17": 2.19, "C15–C17": 1.42, "C17–C19": 1.51, "C19–C22": 1.54, "Ir1–C25": 2.17, "C22–C25": 1.52, "Ir1–C27": 2.16, "C25–C27": 1.42, "C27–C29": 1.51, "C15–C32": 1.52, "C29–C32": 1.54}, "bader_charge_e": -0.11, "bader_charges_e": {"Ir1": 0.52, "C2": 0.01, "C6": 0.77, "O7": -1.04, "C8": -0.23, "C9": 0.63, "C10": 0.02, "O14": -1.01, "C15": -0.08, "C17": -0.07, "C19": 0.04, "C22": 0.05, "C25": -0.08, "C27": -0.07, "C29": 0.06, "C32": 0.05}, "work_function_eV": {"clean": 5.75, "with_it": 4.48}, "d_band_centre_of_the_bonded_atoms_when_clean_eV": -2.13, "largest_move_of_a_slab_atom_Å": 0.18, "wavenumbers_cm-1": "47 62 72 88 96 100 110 121 174 181 188 192 196 205 217 238 252 264 282 292 298 318 333 349 387 446 463 468 491 503 554 560 602 624 660 688 773 790 811 820 824 851 864 877 901 950 959 965 970 974 981 986 990 997 1050 1077 1142 1158 1161 1167 1190 1213 1221 1231 1265 1272 1282 1306 1317 1326 1331 1335 1341 1378 1394 1402 1413 1414 1424 1427 1433 1440 1442 1455 2719 2887 2911 2911 2915 2923 2948 2951 2957 2957 2968 2976 2990 3009 3013 3016 3054 3087", "poses_and_their_eV_above_it_on_the_structures_mesh": [["Ir to 3 Ir; O to 1 Ir; C to 2 Ir; C to 1 Ir", 0.0], ["Ir to 3 Ir; C to 1 Ir; C to 2 Ir; O to 1 Ir", 0.04], ["Ir to 3 Ir; O to 1 Ir; C to 2 Ir; C to 1 Ir", 0.04], ["Ir to 3 Ir; O to 1 Ir (×2); C to 1 Ir (×2)", 0.37]], "structure_Å": "Ir1 0.00 0.00 2.20; C2 0.39 4.21 3.92; H3 0.84 3.40 4.52; H4 -0.49 4.62 4.43; H5 1.14 5.02 3.84; C6 0.01 3.76 2.54; O7 -1.12 4.19 2.13; C8 0.88 2.95 1.71; C9 2.03 2.19 2.30; C10 3.19 2.88 3.00; H11 2.95 2.99 4.07; H12 3.40 3.87 2.56; H13 4.10 2.26 2.92; O14 1.76 1.02 2.85; C15 -0.87 0.78 4.05; H16 -0.67 1.85 4.06; C17 -1.91 0.34 3.20; H18 -2.47 1.11 2.65; C19 -2.68 -0.94 3.45; H20 -3.36 -1.10 2.60; H21 -3.32 -0.81 4.35; C22 -1.76 -2.18 3.60; H23 -1.65 -2.46 4.66; H24 -2.24 -3.03 3.09; C25 -0.39 -1.98 2.98; H26 -0.14 -2.74 2.21; C27 0.76 -1.43 3.62; H28 1.73 -1.77 3.24; C29 0.79 -0.86 5.02; H30 0.88 -1.67 5.76; H31 1.71 -0.26 5.10; C32 -0.43 0.03 5.30; H33 -0.19 0.75 6.09; H34 -1.27 -0.57 5.68; Ir(s) -1.38 -0.59 0.04; Ir(s) 1.38 -0.62 0.03; Ir(s) -0.02 1.80 0.17; Ir(s) -1.41 4.16 0.06; Ir(s) 1.37 4.15 0.06; Ir(s) 2.76 1.77 0.06"}, "run_times": ["a search for a fragment's poses with the learned potential PET-MAD (184 atoms): 2,039 s on 16 vCPUs (AMD EPYC).", "relaxations with a learned potential, and not DFT (184 atoms): 27 s on one shared H100.", "rev-vdW-DF2 relaxation of a slab, 5 runs (150 to 184 atoms): 177 to 1,463 s each on 16 vCPUs (AMD EPYC).", "a run of the DFT code that needed more memory, 2 runs (150 to 184 atoms): 260 to 352 s each on 16 vCPUs (AMD EPYC).", "rev-vdW-DF2 single point on a slab, with a search for lower electronic states, 2 runs (150 to 184 atoms): 875 to 962 s each on 32 vCPUs (AMD EPYC).", "r²SCAN+rVV10 single point on a slab, with a search for lower electronic states, 2 runs (150 to 184 atoms): 475 to 1,096 s each on 16 vCPUs (AMD EPYC).", "optB88-vdW single point on a slab, with a search for lower electronic states, 2 runs (150 to 184 atoms): 189 to 334 s each on 16 vCPUs (AMD EPYC).", "RPBE single point on a slab, with a search for lower electronic states, 2 runs (150 to 184 atoms): 123 to 249 s each on 16 vCPUs (AMD EPYC).", "rev-vdW-DF2 single point on a slab, with a search for lower electronic states (150 atoms): 111 s on 16 vCPUs (AMD EPYC).", "rev-vdW-DF2 force constants of an adsorbate by finite differences in the DFT code, 6 runs (184 atoms): 2,342 to 2,894 s each on 16 vCPUs (AMD EPYC, Intel Xeon)."]}